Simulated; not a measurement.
{"formula": "KNa2YSi6O15", "space_group": "Imma", "property": "electric field gradients and quadrupole couplings", "method": {"name": "r²SCAN", "program": "dft", "known_error": "In our tests on 74 crystals, 83 quadrupole couplings of various elements lay typically 10% from the measured ones, and within 25% four times in five, though small ones can be far off."}, "notes": ["The gradients are for atoms at rest. Vzz is the tensor's principal value of largest size. A coupling is the size of eQVzz/h, for the isotope's tabulated quadrupole moment Q (Stone, IAEA, INDC(NDS)-0833, 2021). A site's number counts its element's sites in the structure's order.", "The remaining notes are on the crystal's structure and ground state.", "The gap in r²SCAN is typically 20 to 30% too narrow, by our tests."], "caution": "Some of these results are doubtful; see the notes after them.", "values": {"sites": {"K": {"Vzz_1e21_V_per_m2": 1.07, "asymmetry": 0.88, "isotope": "39K", "quadrupole_coupling_size_MHz": 1.56, "highest_NQR_line_MHz": 0.873}, "Na": {"Vzz_1e21_V_per_m2": 1.14, "asymmetry": 0.72, "Vzz_axis": "at 75° to its shortest bond (to O)", "isotope": "23Na", "quadrupole_coupling_size_MHz": 2.86, "highest_NQR_line_MHz": 1.55}, "Y": {"Vzz_1e21_V_per_m2": 3.31, "asymmetry": 0.46}, "Si1": {"Vzz_1e21_V_per_m2": -3.7, "asymmetry": 0.57}, "Si2": {"Vzz_1e21_V_per_m2": -3.97, "asymmetry": 0.15}, "O1": {"Vzz_1e21_V_per_m2": 8.43, "asymmetry": 0.39, "isotope": "17O", "quadrupole_coupling_size_MHz": 5.22, "highest_NQR_line_MHz": 1.52}, "O2": {"Vzz_1e21_V_per_m2": 4.68, "asymmetry": 0.04, "isotope": "17O", "quadrupole_coupling_size_MHz": 2.89, "highest_NQR_line_MHz": 0.868}, "O3": {"Vzz_1e21_V_per_m2": 7.73, "asymmetry": 0.46, "isotope": "17O", "quadrupole_coupling_size_MHz": 4.78, "highest_NQR_line_MHz": 1.38}, "O4": {"Vzz_1e21_V_per_m2": 8.27, "asymmetry": 0.25, "isotope": "17O", "quadrupole_coupling_size_MHz": 5.12, "highest_NQR_line_MHz": 1.52}, "O5": {"Vzz_1e21_V_per_m2": 8.01, "asymmetry": 0.36, "isotope": "17O", "quadrupole_coupling_size_MHz": 4.96, "highest_NQR_line_MHz": 1.45}, "O6": {"Vzz_1e21_V_per_m2": 4.39, "asymmetry": 0.16, "isotope": "17O", "quadrupole_coupling_size_MHz": 2.72, "highest_NQR_line_MHz": 0.81}}}, "structure": {"cell": {"a": 8.567, "b": 14.973, "c": 10.611}, "sites": [["K", "4e", 0, 0.25, 0.1803], ["Na", "8g", 0.25, 0.508, 0.25], ["Y", "4a", 0, 0, 0], ["Si", "8h", 0, 0.15, 0.7154], ["Si", "16j", 0.1722, 0.1456, 0.4686], ["O", "4e", 0, 0.25, 0.7749], ["O", "8h", 0, 0.0724, 0.8163], ["O", "8h", 0, 0.1202, 0.408], ["O", "8i", 0.2043, 0.25, 0.429], ["O", "16j", 0.1526, 0.1391, 0.6218], ["O", "16j", 0.1906, 0.0862, 0.0847]], "relaxed_in": "r²SCAN", "starting_structure": "a calculated one from the Materials Project"}, "ground_state": {"method": "r²SCAN", "program": "dft", "energy_above_hull_meV_per_atom": 0, "magnetic_order": "none"}, "notes_on_the_results": {"notes": ["Where the asymmetry is near 1, Vzz's sign and axis say little."]}, "run_times": {"this_property": ["r²SCAN single point with electric field gradients (50 atoms, 72 k-points): 16 s on 16 vCPUs (AMD EPYC)."]}}